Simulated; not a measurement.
{"property": "capture of carriers at a defect's level", "host": "α-Al₂O₃", "formula": "Al2O3", "space_group": "R-3c", "defect": "C on a site of O next to an interstitial H", "symbol": "C_O–H_i", "level": "(-2/-3)", "method": "Every value is calculated by DFT, and not measured, in our plane-wave PAW DFT code. Each is under its method's name: the screened hybrid HSE06; DD-r²SCAN, which is r²SCAN with a share of 1/ε∞ = 0.322 of unscreened exact exchange; the middle-range hybrid HISS; or plain r²SCAN, whose gap is too narrow. The cell has 190 sites, on r²SCAN's lattice, with one mean-value k-point and smooth cutoffs centred on 510 eV (HSE06 and HISS) and 540 eV (DD-r²SCAN and r²SCAN). Each charge's start came from a search of many sites, shapes and spins in r²SCAN and HSE06, on an earlier build, or from further HSE06 relaxations that bettered it. HSE06 relaxed those starts. To find two states that a downhill path joins, one charge's structure is then given the other charge and relaxed. Each method relaxed both states at those spins, and followed each along the line through the minima, with closed shells kept unpolarised. Lower electronic states were searched for at both minima's structures, and not at the other points. The points take a looser SCF tolerance than the default, which moved a test's energy by under 0.2 meV. Where the carrier leaves its orbital on the defect, the difference of the two curves is extended as a straight line. Levels have Kumagai and Oba's correction (Phys. Rev. B 89, 195205), and count from that method's own band edges. The ions beyond the cell are added, as a second vibration that a point charge displaces, to the relaxation energies, Huang–Rhys factors, light, barriers and cross-sections. Cross-sections follow Alkauskas, Yan and Van de Walle (Phys. Rev. B 90, 075202), on each method's anharmonic curves. All take HSE06's electron–phonon coupling with the bands within 26 meV of the edge, uncorrected for the cell's charge, and a point charge's Sommerfeld factor at HSE06's harmonic mean mass. That analysis is by our own code. There is no spin–orbit coupling, dispersion term, vibrational entropy or narrowing of the gap by vibrations.", "lab_check": {"result": "This kind missed most of the marks that were set before it was compared with measurements. Only its levels passed. The figures are HSE06's, mostly for Si, Ge and GaN, and no gate oxide or silicon nitride was checked.", "levels": "Passed in HSE06 and DD-r²SCAN, and missed in the other two. 55 of 57 were found, and missed by 0.13 eV on average (10% of the gap), and by up to 0.67. DD-r²SCAN's missed by 0.13, HISS's by 0.18 and r²SCAN's by 0.28. Differences within a host missed by 0.14 eV, which is 90% of their mean size, though those over 0.2 eV had the right sign in 93% of pairs. The only three in oxides (Ga₂O₃ and ZnO) were all about 0.4 eV too shallow (34 to 71% of their depth). HSE06's gaps of GaN and AlN are 8% too narrow, and the other hybrids' 5 to 16% too wide. Oxides' gaps may be further off.", "relaxation_energies": "Missed. 20 were too large by 0.17 eV on average (53% of the measured mean), as an offset and not a factor, and the other hybrids' were larger still. In GaN about 0.07 eV of that comes from how the measured ones are defined. Changes within a host were good to 28%, and those over 0.1 eV had the right sign in 96% of pairs. Ten phonon energies were 37% too low, largely as they leave out the ions beyond the cell.", "light": "Missed. All 16 energies were too low, by 0.45 eV on average (17%; DD-r²SCAN's missed by 12% and HISS's by 11%) and by up to 1.3 in ZnO, though changes over 0.2 eV within a host all had the right sign. Ten widths in GaN were within 11% on average, but their order was unreliable.", "cross_sections": "Missed badly. 30 of 44 got a value. The 16 that release under three times their relaxation energy were off by a median factor of 10, and by up to 10⁵. The other 14 were off by a median factor of about 6,000, and by up to 10¹⁰ or more, nearly all too low, as were all 7 at attractive centres.", "barriers": "Missed. The cross-sections' own had a value for only 11, which missed by 0.02 eV on average, or as much as their size. Of the 16 classical barriers on the curves, 8 were under 0.1 eV, and the rest were 0.12 to 2.3 eV. So a high barrier or a small cross-section here doesn't show that the real capture is slow."}, "known_error": "A random sample, of 69 levels of 25 defects, was repeated in HSE06 in a cell about twice as large, at one k-point. In gaps over 2 eV the levels moved by 0.3% of the gap on average, the relaxation energies by 1.5% of their mean and the barriers by 5% of theirs. In narrower gaps those were 1.3%, 7% and 27%, the last mostly in a few cases. Cross-sections typically moved under twofold, but at worst by over 10⁵ (in Ge). By the later, fuller set of those repeats, about one in nine distances between the minima, and one in seven Huang–Rhys factors, moved by 10% or more. Searching 26 crossings in all coordinates changed their barriers by about 20% of their mean, and lowered 5 by over 0.1 eV. In a small cell, VASP's HSE06 repeated 172 sums of the two relaxation energies to 0.3% of their mean in the wider gaps, and to 0.5% in the narrower. In one more it ended in another electronic state, and was 55% higher. A barrier that rests on an extended curve is rough. Searching 61 defects again, with three times the random moves, found a lower state at 7 of their 183 stable charges (4%).", "definitions": "Q is the mass-weighted distance along the straight line from the higher charge's minimum (x = 0) to the lower's (x = 1). A charge's relaxation energy is its energy at the other's structure above its own minimum. Its phonon energy is from the cell's curvature along Q about that minimum, and its Huang–Rhys factor counts the phonons in its relaxation. A barrier on the curves is the least classical energy at which the two states meet, with the carrier at its band's edge. Tunnelling or a crossing off the line can make a real activation energy far lower, and a repulsive centre's field adds to it. Marcus's is (released − λ)²/4λ, for the mean relaxation energy λ, where the two are within twofold. A capture is inverted if it releases more than the final charge's relaxation energy. Light's energies are vertical ones, between the level and that band's edge. They're given where they lie in the gap and both charges keep the carrier on the defect, and don't show that it glows. A width is at half height, for a Gaussian. It takes one vibration along the line for all those in the cell, and so is narrower than they would give wherever soft and stiff ones both take part. A cross-section is for direct capture by many phonons alone, into one final structure, and is the coefficient over √(3kT/m), with the density-of-states mass. It leaves out capture through excited or hydrogen-like states, other vibrations, Auger capture and light, so a real one can be far larger. The carrier is taken to be in its band, though many oxides trap holes by themselves. A host's atom between the sites, with an empty site beside it, has sometimes just swung aside by about 1 Å, with its bonds whole. A small v is a vacancy.", "notes_with_values_in_HSE06_unless_they_name_another_method": ["Some of these results are doubtful; see the notes after them."], "band_gap_eV": {"HSE06": 8.11, "DD-r²SCAN": 10.15, "HISS": 9.45, "r²SCAN": 7.15}, "level_above_valence_band_eV": {"HSE06": 4.53, "DD-r²SCAN": 5.74, "HISS": 5.25, "r²SCAN": 3.85}, "distance_between_the_minima_u½Å": {"HSE06": 1.6, "DD-r²SCAN": 1.65, "HISS": 1.64, "r²SCAN": 1.58}, "longest_move_of_an_atom_Å": {"HSE06": 0.14, "DD-r²SCAN": 0.14, "HISS": 0.14, "r²SCAN": 0.13}, "part_of_each_relaxation_energy_from_ions_beyond_the_cell_eV": 0.39, "states": [{"charge": -2, "net_spin_μB": 1, "structure_in_HSE06": "One Al lies between the sites, with 5 O at 1.80 to 2.16 Å and 1 C at 2.08 Å. One C lies on a 4-fold site of O, with 5 Al at 1.92 to 2.08 Å. One H lies between the sites, with 2 Al at 1.65 to 1.72 Å. A 6-fold site of Al is empty, 1.54 Å from the Al, 3.35 Å from the C and 4.87 Å from the H.", "relaxation_energy_eV": {"HSE06": 1.36, "DD-r²SCAN": 1.51, "HISS": 1.51, "r²SCAN": 1.22}, "phonon_energy_meV": {"HSE06": 58, "DD-r²SCAN": 59, "HISS": 59, "r²SCAN": 58}, "Huang_Rhys_factor": {"HSE06": 20.0, "DD-r²SCAN": 23.0, "HISS": 23.0, "r²SCAN": 18.0}}, {"charge": -3, "net_spin_μB": 0, "structure_in_HSE06": "One Al lies between the sites, with 5 O at 1.79 to 2.33 Å and 1 C at 1.99 Å. One C lies on a 4-fold site of O, with 5 Al at 1.88 to 1.99 Å. One H lies between the sites, with 2 Al at 1.66 to 1.69 Å. A 6-fold site of Al is empty, 1.50 Å from the Al, 3.29 Å from the C and 4.88 Å from the H.", "relaxation_energy_eV": {"HSE06": 1.44, "DD-r²SCAN": 1.52, "HISS": 1.53, "r²SCAN": 1.42}, "phonon_energy_meV": {"HSE06": 59, "DD-r²SCAN": 59, "HISS": 60, "r²SCAN": 59}, "Huang_Rhys_factor": {"HSE06": 21.0, "DD-r²SCAN": 23.0, "HISS": 23.0, "r²SCAN": 21.0}}], "electron_capture": {"reaction": "C_O–H_i(-2) + e⁻ → C_O–H_i(-3)", "centre": "repulsive", "energy_released_eV": {"HSE06": 3.58, "DD-r²SCAN": 4.41, "HISS": 4.2, "r²SCAN": 3.3}, "Marcus's_barrier_eV": {"HSE06": 0.85, "DD-r²SCAN": 1.39, "HISS": 1.18, "r²SCAN": 0.74}, "emitted_light_eV": {"HSE06": 2.14, "DD-r²SCAN": 2.89, "HISS": 2.67, "r²SCAN": 1.88}, "its_width_at_0_K_eV": {"HSE06": 0.76, "DD-r²SCAN": 0.77, "HISS": 0.78, "r²SCAN": 0.75}, "absorbed_light_that_frees_the_carrier_eV": {"HSE06": 4.94, "DD-r²SCAN": 5.92, "HISS": 5.71, "r²SCAN": 4.52}, "direct_multiphonon_cross_section_at_300_K_cm²": {"HSE06": "under 1e-24", "DD-r²SCAN": "under 1e-24", "HISS": "under 1e-24", "r²SCAN": "under 1e-24"}, "in_HSE06": {"coupling_eV_per_u½Å": 0.017, "coupling_taken_at": "C_O–H_i(-2)", "Sommerfeld_factor_at_300_K": 0.00023}}, "hole_capture": {"reaction": "C_O–H_i(-3) + h⁺ → C_O–H_i(-2)", "centre": "attractive", "energy_released_eV": {"HSE06": 4.53, "DD-r²SCAN": 5.74, "HISS": 5.25, "r²SCAN": 3.85}, "barrier_rests_on_an_extended_curve_in": "HSE06, DD-r²SCAN, HISS and r²SCAN", "barrier_on_the_curves_eV": {"HSE06": "1.7 to over 2.5, by where the extension begins", "DD-r²SCAN": "over 2.5"}, "Marcus's_barrier_eV": {"HSE06": 1.75, "DD-r²SCAN": "over 2.5", "HISS": 2.29, "r²SCAN": 1.21}, "emitted_light_eV": {"HSE06": 3.17, "DD-r²SCAN": 4.23, "HISS": 3.74, "r²SCAN": 2.63}, "its_width_at_0_K_eV": {"DD-r²SCAN": 0.77, "HISS": 0.77}, "absorbed_light_that_frees_the_carrier_eV": {"HSE06": 5.98, "DD-r²SCAN": 7.26, "HISS": 6.78, "r²SCAN": 5.27}, "doubts_on_the_cross_section": "An attractive centre often captures much faster through its hydrogen-like states.", "direct_multiphonon_cross_section_at_300_K_cm²": {"DD-r²SCAN": "under 1e-24", "HISS": "under 1e-24", "r²SCAN": 2.6e-23}, "in_HSE06": {"coupling_eV_per_u½Å": 0.017, "coupling_taken_at": "C_O–H_i(-2)", "Sommerfeld_factor_at_300_K": 46.0}}, "agreement_between_methods": {"the_level_lies": {"in the gap's upper half": "HSE06, DD-r²SCAN, HISS and r²SCAN"}, "the_lower_barrier_on_the_curves_is": {"the electron's": "DD-r²SCAN, HISS and r²SCAN"}, "the_electron's_capture_is": {"inverted": "HSE06, DD-r²SCAN, HISS and r²SCAN"}, "the_hole's_capture_is": {"inverted": "HSE06, DD-r²SCAN, HISS and r²SCAN"}, "range_of_λ_among_the_hybrids_as_percent_of_its_mean": 8}, "atoms_in_HSE06": {"orbital_that_takes_the_carrier": "By Löwdin's projections at x = 0.5 and one k-point, which can make like atoms differ, it has 64% on C1 (mostly p), 6% on Al5 (mostly p) and 6% on O1 (mostly p), and 1% on the half of the atoms that is furthest from the defect.", "bonds_and_near_distances_that_change_most_Å_from_-2_to_-3": ["O7–Al1 2.163 → 2.331", "Al8–O1 1.949 → 1.851", "O8–Al5 1.993 → 2.085", "Al1–C1 2.079 → 1.989", "Al7–C1 2.051 → 1.962", "O6–Al1 2.116 → 2.202"], "columns": "atom | place at x = 0, in Å from the defect's middle | move to x = 1, in Å | moments at x = 0 and 1, in μB | Bader charges likewise", "nearest_atoms": ["Al1 | 0.45 0.67 -0.61 | -0.01 -0.11 -0.03 | 0.04 0.00 | 2.56 2.54", "C1 | 1.06 -0.69 0.83 | -0.02 0.00 -0.06 | 0.55 0.00 | -2.41 -3.07", "H1 | -1.90 -0.67 1.94 | 0.02 -0.03 0.01 | 0.00 0.00 | -0.78 -0.79", "Al2 | -1.97 -0.77 0.28 | 0.02 -0.01 0.01 | 0.01 0.00 | 2.57 2.57", "Al3 | -2.01 -0.69 3.65 | 0.02 -0.01 -0.02 | 0.00 0.00 | 2.57 2.57", "O1 | -0.54 -0.72 -1.17 | -0.10 -0.01 -0.10 | 0.07 0.00 | -1.71 -1.74", "O2 | 2.11 0.63 -1.31 | 0.00 0.01 -0.01 | 0.00 0.00 | -1.74 -1.74", "O3 | -0.33 2.20 -1.25 | 0.01 -0.03 0.02 | 0.00 0.00 | -1.73 -1.73", "Al4 | 0.37 0.71 1.93 | 0.07 -0.04 -0.04 | 0.04 0.00 | 2.55 2.54", "Al5 | 2.83 -0.70 -0.04 | -0.03 0.02 0.11 | 0.07 0.00 | 2.55 2.53", "Al6 | 0.37 -2.04 2.17 | 0.03 0.04 -0.06 | 0.03 0.00 | 2.56 2.55", "Al7 | 0.45 -2.17 -0.45 | -0.02 0.07 0.00 | 0.06 0.00 | 2.57 2.56", "O4 | -1.16 0.68 -3.55 | -0.01 0.00 -0.02 | 0.00 0.00 | -1.71 -1.71", "O5 | 1.17 2.02 -3.59 | -0.01 0.00 0.00 | 0.00 0.00 | -1.71 -1.71", "O6 | -1.15 0.94 0.75 | -0.06 0.01 0.02 | 0.01 0.00 | -1.75 -1.76", "O7 | 1.28 2.08 0.80 | 0.04 0.03 0.05 | 0.00 0.00 | -1.75 -1.74", "Al8 | -1.91 -0.61 -2.56 | -0.03 0.00 -0.02 | 0.01 0.00 | 2.59 2.59", "O8 | 2.06 -1.97 -1.37 | -0.01 -0.01 -0.02 | 0.00 0.00 | -1.74 -1.74"]}, "curves_in_HSE06": {"columns": "x | Q in u½Å | the cell's energy in eV above its own minimum, of C_O–H_i(-2) | of C_O–H_i(-3). Brackets mark a point that the curve leaves out, as one charge's electrons are changing their state there or before it, and a dash one that wasn't obtained.", "points": ["-1.58 | -2.52 | 2.603 | 6.726", "-1.16 | -1.85 | 1.402 | 4.778", "-0.37 | -0.59 | 0.141 | 1.950", "0.00 | 0.00 | 0.000 | 1.049", "0.25 | 0.40 | 0.064 | 0.593", "0.50 | 0.80 | 0.257 | 0.265", "0.75 | 1.20 | 0.576 | 0.067", "1.00 | 1.60 | (0.965) | 0.000", "1.36 | 2.18 | (1.436) | 0.143", "1.74 | 2.79 | – | 0.603", "2.13 | 3.41 | – | 1.405", "2.53 | 4.05 | – | 2.606"]}, "host_crystal": {"primitive_cell_Å": ["-4.7596 0.0000 0.0000", "2.3798 -4.1219 0.0000", "-2.3798 1.3740 4.3321"], "supercell_matrix": [[-2, -3, -1], [0, 2, -1], [3, 0, -1]], "nearest_image_Å": 12.7, "means_over_directions_in_r²SCAN": {"optical_permittivity": 3.1, "static_permittivity": 10.1, "mean_longitudinal_optical_phonon_meV": 108}, "masses_of_one_band_and_valley_in_HSE06": {"electron": {"density_of_states": 0.38, "harmonic_mean": 0.38}, "hole": {"density_of_states": 2.1, "harmonic_mean": 0.9}}}, "notes_on_the_results": {"notes_with_values_in_HSE06_unless_they_name_another_method": ["This C_O–H_i(-2) lies 1.61 eV above the lowest that was found at that charge, and so is metastable. The level between the two charges' lowest states is at 6.14 eV from the valence band's edge.", "C_O–H_i(-2) is never the lowest charge (a negative U), by at least 1.69 eV: -1 and -3 are equal at 7.83 eV from the valence band's edge.", "In the search for starts this pair at -3 lay above its separated parts at every Fermi level, so there it isn't bound, and would last only while they can't move.", "In HSE06 the range of the hole's barrier includes an extension from a point at which two orbitals seem to mix, which tends to be too high.", "In HSE06 and r²SCAN the carrier changes its orbital on the defect between the minima. The curves keep to one orbital, so barriers beyond that change are less sure."]}, "run_times": ["HSE06 relaxation and search for lower electronic states in our DFT code, 4 runs (191 atoms): 19 to 28 s each on one H100.", "HSE06 in our DFT code: both charges' relaxations, the points of both curves, and the searches for lower electronic states (191 atoms): 137 s on one H100.", "HSE06 relaxation of the perfect supercell, and band edges in the primitive cell, in our DFT code (190 atoms): 22 s on one H200.", "HSE06 electron–phonon couplings with the band edges in our DFT code (191 atoms): 79 s on one H100.", "DD-r²SCAN in our DFT code: both charges' relaxations, the points of both curves, and the searches for lower electronic states (191 atoms): 198 s on one H100.", "DD-r²SCAN relaxation of the perfect supercell, and band edges in the primitive cell, in our DFT code (190 atoms): 14 s on one H200.", "HISS in our DFT code: both charges' relaxations, the points of both curves, and the searches for lower electronic states (191 atoms): 198 s on one H100.", "HISS relaxation of the perfect supercell, and band edges in the primitive cell, in our DFT code (190 atoms): 28 s on one H200.", "r²SCAN in our DFT code: both charges' relaxations, the points of both curves, and the searches for lower electronic states (191 atoms): 1,143 s on 32 vCPUs (AMD EPYC 9755).", "r²SCAN relaxation of the perfect supercell, and band edges in the primitive cell, in our DFT code (190 atoms): 12 s on 32 vCPUs (AMD EPYC)."]}